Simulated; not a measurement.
{"formula": "MgGa2GeN4", "space_group": "I-42m", "property": "point defect", "of": {"defect": "N vacancy"}, "method": {"name": "r²SCAN supercell at one k-point, searched from several starting structures in PBEsol, corrected for its size, and set against HSE06's band edges", "program": "VASP 6.6.1, with our DFT code for the band edges and the permittivity, and pydefect 0.10.1 for the correction", "known_error": "Seven anion vacancies' levels were 0.6 eV from measured ones on average; formation energies were 0.5 eV off for Schottky and Frenkel pairs, nearly all in halides, and a like calculation of neutral oxygen vacancies was 0.8 eV off."}, "notes": ["Charges from +3 to −1 were calculated, in a supercell of 80 atoms whose images lie 9.9 Å apart. There, at one mean-value k-point, away from Γ, VASP relaxed 13 defect structures with PBEsol, and then, with r²SCAN, the best at each charge that the defect held. A relaxation stops, often at its first step in the second functional, once it is predicted to gain under 4 meV more in the first or 8 meV in the second, and that gain is counted. One that runs out of steps may have up to 50 meV left. The size correction (after Kumagai and Oba) uses a static permittivity of 9.1 to 9.7 by axis.", "The remaining notes are on the crystal's structure and ground state.", "The gap in r²SCAN is typically 20 to 30% too narrow, by our tests."], "caution": "Some of these results are doubtful; see the notes after them.", "structure": {"cell": {"a": 4.574, "c": 8.815}, "sites": [["Mg", "2a", 0, 0, 0], ["Ga", "4d", 0, 0.5, 0.25], ["Ge", "2b", 0, 0, 0.5], ["N", "8i", 0.2319, 0.2319, 0.3742]], "relaxed_in": "r²SCAN", "starting_structure": "a calculated one from the Alexandria database"}, "values": {"host_band_gap_eV": 3.43, "stable_charges": [3, 2, 1, 0, -1], "transition_levels": [{"charges": "+3/+2", "above_valence_band_eV": 0.29, "below_conduction_band_eV": 3.14}, {"charges": "+2/+1", "above_valence_band_eV": 0.47, "below_conduction_band_eV": 2.95}, {"charges": "+1/0", "above_valence_band_eV": 2.81, "below_conduction_band_eV": 0.62}, {"charges": "0/-1", "above_valence_band_eV": 3.19, "below_conduction_band_eV": 0.23}], "formation_energy_with_fermi_level_at_valence_band_top_eV": {"+3": -0.86, "+2": -0.56, "+1": -0.09, "0": 2.72, "-1": 5.92}, "formation_energy_with_fermi_level_in_mid_gap_eV": 1.63, "growth_for_these_energies": {"favours_the_defect": "most", "chemical_potentials_from_elements_at_0_K_eV": {"N": -1.05}, "in_equilibrium_with": ["the phases into which the crystal would decompose, in its place", "elemental Ge", "solid MgGeN₂ from the Materials Project", "solid Mg₃N₂ from the Materials Project"]}, "opposite_growth": {"chemical_potentials_from_elements_at_0_K_eV": {"N": -1.03}, "in_equilibrium_with": ["the phases into which the crystal would decompose, in its place", "N₂ gas at 1000 K and 1 bar"], "adds_to_formation_energy_eV": 0.02}, "unpaired_electrons": {"+3": 0, "+2": 1, "+1": 0, "0": 1, "-1": 0}, "capture_of_a_carrier": {"charge_before": 0, "captures": "hole", "zero_phonon_line_eV": 2.81, "relaxation_energy_eV": 0.67, "mean_phonon_energy_meV": 53, "huang_rhys_factor": 12.8, "classical_barrier_to_nonradiative_capture_eV": 1.71, "emission_peak_if_radiative_eV": 2.14, "emission_width_at_300_K_eV": 0.5}}, "ground_state": {"method": "r²SCAN", "program": "our DFT code", "energy_above_hull_meV_per_atom": 24, "magnetic_order": "none"}, "notes_on_the_results": {"notes": ["Aligned by the mean electrostatic potential, HSE06's valence-band top lies 0.57 eV below r²SCAN's, and its conduction-band bottom 0.24 eV above r²SCAN's, whose gap is 2.62 eV with the supercell's settings. Unless it is said below, a deep level stays put while those edges move, so its depth changes by that edge's shift.", "At a charge of +3, its nearest Ge (at first 1.87 Å away) moves about 0.4 Å outwards, its 2 nearest Ga (at first 1.96 Å away) move about 0.4 Å outwards, and its nearest Mg (at first 2.06 Å away) moves about 0.25 Å outwards. At a charge of +2, with one unpaired electron and 49% of the atoms' spin on one Ge and three N, its nearest Ge (at first 1.87 Å away) moves about 0.1 Å outwards, its 2 nearest Ga (at first 1.96 Å away) move about 0.25 Å outwards, and its nearest Mg (at first 2.06 Å away) moves about 0.1 Å outwards. At a charge of +1, its nearest Ge (at first 1.87 Å away) moves about 0.1 Å inwards, its 2 nearest Ga (at first 1.96 Å away) move about 0.1 Å outwards, and its nearest Mg (at first 2.06 Å away) moves about 0.05 Å outwards. At a charge of 0, with one unpaired electron and 40% of the atoms' spin on one Ge and one Ga, its nearest Ge (at first 1.87 Å away) moves about 0.05 Å inwards, its 2 nearest Ga (at first 1.96 Å away) move about 0.05 Å inwards, and its nearest Mg (at first 2.06 Å away) moves about 0.05 Å inwards. At a charge of −1, its nearest Ge (at first 1.87 Å away) moves about 0.05 Å inwards, its 2 nearest Ga (at first 1.96 Å away) move about 0.1 Å inwards, and its nearest Mg (at first 2.06 Å away) moves about 0.15 Å inwards.", "These energies put the crystal 24 meV per atom above its competing phases of other formulas, which is within the functional's error, so it is taken as level with them, which narrows the chemical potentials' range or fixes them.", "At a charge of 0 the defect can capture a hole from the valence-band top, which frees 2.81 eV. The atoms then move, by 2.8 amu^½ Å in mass-weighted distance, and give 0.67 eV to phonons, so the emission peaks at 2.14 eV. Of that relaxation, 0.17 eV is the correction for the cell's size, mostly for the ions' polarisation beyond it. The motion and its forces are only those within the cell. By the forces that set off that motion, the phonons' mean energy is 53 meV, and so the Huang–Rhys factor is 13. That makes the band 0.44 eV wide at half its height in the cold, and 0.50 eV at 300 K. The two states' parabolas cross 1.7 eV up, which is the classical barrier to capture without light. Any error in HSE06's gap passes into these energies. Stiff modes rule the phonons' mean energy, so the Huang–Rhys factor is a lower bound. In our tests in GaN, this method's emission peaks were 0.15 to 0.9 eV too low.", "That near the valence-band top, and at so high a charge, (+3/+2) may not lie in the gap at all, given the error of the correction for the cell's size.", "N₂ is taken as no richer than at 1000 K and 1 bar, and all else is at 0 K. With the Fermi level less than 0.29 eV above the valence-band top its energy is below zero, so it would form until it had pushed the Fermi level back.", "The size correction reaches 1.6 eV, so the energy at a charge of +3 is less sure. The level (+3/+2) lies inside r²SCAN's own valence band, and would leave the gap if it moved with that edge to HSE06's. The level (+2/+1) lies inside r²SCAN's own valence band, and would leave the gap if it moved with that edge to HSE06's. The level (0/−1) lies inside r²SCAN's own conduction band, and would leave the gap if it moved with that edge to HSE06's. The charge +2 is stable by only 0.09 eV, which is within this method's error, so it may not be stable at all. HSE06 often makes so wide a gap too narrow, by a few tenths of an eV or, in the widest, by over 2 eV, so levels may lie further from one edge or both than is given, and one just inside the true gap may be missed. The edges' error also passes into the formation energies of charged states, and of those with a shallow or localised carrier."]}, "run_times": {"this_property": ["Our DFT code, r²SCAN single point (8 atoms, 5×5×5 k-mesh): 6 s on 4 vCPUs (AMD EPYC).", "Our DFT code, HSE06 single point with band energies (8 atoms, 5×5×5 k-mesh, bands at 1 k-point): 22 s on 16 vCPUs (AMD EPYC).", "Our DFT code, r²SCAN single point with band energies (8 atoms, 245 k-points, bands at 4 k-points): 7 s on 4 vCPUs (AMD EPYC).", "Our DFT code, r²SCAN DFPT Γ-point phonons, permittivity and Born charges with their ground state (8 atoms, 147 k-points, further k-points of its own for the field's response): 18 s on 16 vCPUs (AMD EPYC).", "pydefect, finite-size charge corrections, 16 runs: 2 to 3 s each on 4 vCPUs (Intel Xeon), summing to 33 s.", "Its runs, timed or not, include those on the perfect crystal, and any on an element, but not those behind its hull of competing phases."]}}